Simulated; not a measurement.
{"formula": "Pt3Cu", "space_group": "R-3m", "property": "orbital make-up of the electronic states", "method": {"name": "r²SCAN, with Löwdin's projections of the states", "program": "our DFT code", "known_error": "In our tests on 61 crystals, our DFT code and VASP agreed within 0.05 eV on a centre and 1 point on a share nine times in ten, but another choice of orbitals often changes a share by 10 to 60% of itself, and typically moves a centre by 0.1 eV, or by 0.3 for an early metal's d and 0.7 for a metal's p."}, "notes": ["Our DFT code projects the states on free atoms' orbitals, made orthogonal by Löwdin's method, and our own script averages over energy, so counts and shares are approximate.", "A shell's centre is the mean energy of the middle 80% of its filled states, over all its element's atoms, and its marks are the means around their 10% and 90% points. Its count includes its share of the bonds, so a formally empty shell has one too.", "Energies are from the Fermi level, and states are counted down to −12 eV. A shell may have gaps between its marks, so its centre is a mean and needn't be a level. Weight in a distant band can pull a mark far out, and the centre too.", "Densities of states are of both spins, and are converged to about 5%, except beside narrow peaks and in dips. Those at the Fermi level are averaged over about 0.1 eV, so beside a steep edge they take in its tail.", "The rest of the states lies in shells that aren't named, such as most elements' outer s, or in no orbital, as between the atoms. Most metals' empty p shells aren't projected on, so their neighbours' counts and shares take in part of that weight.", "These states are calculated without spin–orbit coupling, which would split Pt 5d."], "values": {"filled_shells": {"Pt 5d": {"electrons_per_atom": 9.0, "centre_eV": -3.37, "lower_mark_eV": -6.1, "upper_mark_eV": -0.7}, "Cu 3d": {"electrons_per_atom": 9.7, "centre_eV": -2.36, "lower_mark_eV": -4.1, "upper_mark_eV": -1.0}}, "states_at_the_fermi_level_per_eV_per_atom": 1.09, "mean_states_per_eV_per_atom_in_ranges_from_the_fermi_level": {"−1.5 to 0 eV": 1.39, "−0.3 to 0 eV": 1.29, "0 to 0.3 eV": 0.97, "0 to 1.5 eV": 0.44}, "shares_at_the_fermi_level_percent": {"Pt 5d": 84, "Cu 3d": 9, "the rest": 7}, "states_at_the_fermi_level_per_eV_per_atom_of_its_element": {"Pt 5d": 1.23, "Cu 3d": 0.38}}, "structure": {"cell": {"a": 2.737, "c": 26.769}, "sites": [["Pt", "3a", 0, 0, 0], ["Pt", "6c", 0, 0, 0.2448], ["Cu", "3b", 0, 0, 0.5]], "relaxed_in": "r²SCAN", "starting_structure": "a calculated one from the Alexandria database"}, "ground_state": {"method": "r²SCAN", "program": "our DFT code", "energy_above_hull_meV_per_atom": 55, "magnetic_order": "none"}, "notes_on_the_results": {"notes": ["Within 1.5 eV of the Fermi level the density of states, per eV and atom and averaged over about 0.1 eV, is highest (1.90) at the lower end of that range. Within 1.5 eV of the Fermi level it is lowest (0.28) at +1.40 eV.", "The remaining notes are on the crystal's structure and ground state.", "The crystal lies 55 meV per atom above another structure of this formula, one from Alexandria in space group Cmmm."]}, "run_times": {"this_property": ["Our DFT code, r²SCAN single point with density of states (4 atoms, 15×15×15 k-mesh, 28×28×28 k-mesh for the density of states): 25 s on 16 vCPUs (AMD EPYC)."]}}